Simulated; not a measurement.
{"material": "amorphous Ni₇₆P₁₄Ta₁₀", "nominal_atomic_percent": {"Ni": 76.0, "P": 14.0, "Ta": 10.0}, "how_its_cells_were_made": "The learned potential PET-MAD-S 1.6 cooled 6 melts of about 100 atoms (starting temperature 1900 to 2100 K) at 20 to 23 K/ps, with its pressure corrected to DFT's, to 45% of their starting temperature, and then to 300 K in a few ps. VASP, in r²SCAN at one k-point, with collinear spin from a ferromagnetic start, then relaxed each glass's atoms and volume at 0 K. So fast a quench leaves more disorder than a real glass has, and the composition may really crystallise or unmix.", "cell": "Number 5 of 6. One cell's values scatter about the glass's.", "atoms_in_the_cell": {"Ni": 76, "P": 14, "Ta": 10}, "structure": {"method": "A learned potential's quench, relaxed in r²SCAN by VASP.", "cubic_cell_side_angstrom": 10.454, "positions_angstrom": {"Ni": [[9.28, 4.1, 6.4], [6.01, 8.23, 8.19], [8.43, 4.82, 1.41], [0.67, 3.74, 3.71], [9.1, 3.62, 9.85], [8.3, 1.13, 6.8], [4.3, 9.57, 6.5], [6.5, 1.85, 9.41], [9.52, 7.88, 3.68], [5.45, 3.23, 4.88], [2.46, 5.39, 4.04], [4.15, 1.25, 8.56], [0.29, 7.28, 8.41], [0.23, 5.72, 4.93], [2.14, 9.86, 2.48], [0.65, 2.16, 9.59], [2.67, 3.81, 2.09], [6.18, 5.74, 4.05], [6.25, 4.09, 2.26], [0.15, 10.06, 3.73], [8.65, 5.58, 8.59], [2.5, 2.93, 8.19], [3.06, 2.99, 4.27], [10.1, 0.02, 8.64], [1.49, 1.42, 5.21], [8.42, 0.41, 0.17], [7.56, 3.41, 7.97], [2.87, 0.39, 10.43], [5.93, 1.7, 6.86], [0.54, 8.12, 1.44], [4.2, 6.78, 2.95], [6.22, 5.83, 8.18], [0.37, 7.98, 5.83], [5.13, 7.05, 10.07], [1.82, 6.07, 6.87], [8.38, 4.42, 4.12], [6.84, 9.54, 6.24], [3.17, 7.38, 5.49], [4.18, 5.12, 5.8], [1.42, 8.97, 9.59], [10.38, 5.81, 2.58], [4.35, 5.19, 1.03], [4.21, 2.88, 10.31], [3.65, 1.77, 6.24], [8.74, 7.14, 1.2], [0.1, 2.11, 7.27], [0.44, 4.47, 8.31], [7.68, 9.96, 8.63], [2.23, 9.64, 5.19], [1.32, 1.68, 2.69], [6.71, 4.86, 6.19], [6.84, 0.14, 2.19], [0.35, 3.67, 1.15], [8.24, 6.59, 5.4], [3.77, 8.99, 8.95], [4.88, 3.69, 7.87], [6.86, 8.28, 3.8], [8.15, 10.42, 4.32], [4.79, 2.28, 2.74], [2.16, 4.36, 10.11], [2.12, 6.13, 1.56], [10.32, 10.32, 6.17], [9.23, 1.12, 2.41], [4.42, 10.45, 2.05], [8.93, 9.36, 1.94], [7.28, 2.22, 3.52], [2.15, 8.45, 7.36], [4.01, 6.77, 7.71], [9.39, 8.59, 9.93], [6.42, 6.5, 1.67], [7.05, 8.72, 0.5], [7.66, 2.49, 1.08], [8.46, 7.85, 7.56], [5.37, 10.19, 10.25], [4.28, 8.96, 4.02], [2.44, 6.73, 9.51]], "P": [[5.66, 1.6, 0.93], [5.5, 8.54, 2.09], [8.77, 1.71, 8.88], [9.93, 6.1, 6.87], [4.07, 5.16, 9.26], [5.67, 10.34, 8.06], [7.48, 7.15, 9.57], [8.78, 8.8, 5.57], [9.25, 3.22, 2.55], [4.4, 4.56, 3.36], [2.14, 2.31, 0.67], [3.17, 0.8, 3.84], [7.43, 2.86, 5.69], [8.09, 6.34, 3.12]], "Ta": [[5.6, 7.32, 5.84], [3.23, 8.31, 0.89], [0.38, 0.09, 0.75], [9.67, 1.97, 4.79], [6.53, 4.42, 10.2], [1.64, 7.67, 3.6], [1.99, 0.4, 7.71], [5.63, 0.59, 4.57], [0.13, 5.95, 0.0], [1.64, 3.79, 6.1]]}}, "density": {"method": "The volume that VASP's r²SCAN gave after the learned potential's quench.", "known_error": "Against 31 measured amorphous metals it was 3% high on average, and its root-mean-square error in a change was 9%.", "g_per_cm3": 9.74}}